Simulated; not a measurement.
{"formula": "ZrTaNb3", "space_group": "Cmcm", "property": "plasma frequency and Fermi velocity", "method": {"name": "r²SCAN", "program": "The DFT code and BoltzTraP2 26.3.1", "known_error": "In our tests on 28 metals, its plasma frequencies missed the measured ones by 13% in the median and were mostly too high, most of all in the magnets Fe and FeSn, at 1.7 and 2.6 times the measured."}, "notes": ["BoltzTraP2 interpolated the bands from 3500 irreducible k-points. The sums over the Fermi surface are at 300 K, without spin–orbit coupling. The plasma frequency is Drude's, unscreened. All electrons are taken to have one mean free path λ, which isn't calculated. Correlations that make electrons heavier are left out."], "values": {"plasma_frequency_eV": 6.13, "rms_fermi_velocity_1e5_m_per_s": 4.14, "resistivity_times_mean_free_path_1e-16_ohm_m2": 5.86, "lowest_plasma_frequency_eV": 4.89, "highest_plasma_frequency_eV": 6.7, "resistivity_times_mean_free_path_along_best_axis_1e-16_ohm_m2": 4.9, "resistivity_times_mean_free_path_along_worst_axis_1e-16_ohm_m2": 9.45}, "structure": {"cell": {"a": 4.7, "b": 16.944, "c": 4.744}, "sites": [["Zr", "4c", 0, 0.0535, 0.25], ["Ta", "4c", 0, 0.2496, 0.25], ["Nb", "4c", 0, 0.4438, 0.25], ["Nb", "4c", 0, 0.6546, 0.25], ["Nb", "4c", 0, 0.8459, 0.25]], "relaxed_in": "r²SCAN", "starting_structure": "a calculated one from the Alexandria database"}, "ground_state": {"method": "r²SCAN", "program": "dft", "energy_above_hull_meV_per_atom": 72, "magnetic_order": "none"}, "notes_on_the_results": {"notes": ["The plasma frequency is 6.70 eV along a, 6.61 along c and 4.89 along b, with a root mean square of 6.13. On their own k-mesh, these sums have 1.58 states per eV and atom at the Fermi level.", "The resistivity times λ is 4.90 × 10⁻¹⁶ Ω m² along a, 4.95 along c and 9.45 along b, with a harmonic mean of 5.86."]}, "run_times": {"this_property": ["r²SCAN single point with band energies, 11 runs (10 atoms, 280 k-points): from 11 s (bands at 84 k-points) to 33 s (bands at 1,166 k-points) on 16 vCPUs (AMD EPYC), summing to 4.0 min.", "BoltzTraP2, band interpolation and Boltzmann transport, 4 runs (10 atoms, 12 bands): from 5 s (192 irreducible k-points) to 12 s (1,283 irreducible k-points) on 4 vCPUs (AMD EPYC), summing to 30 s.", "BoltzTraP2, band interpolation and Boltzmann transport (10 atoms, 12 bands, 3,500 irreducible k-points): 47 s on 32 vCPUs (AMD EPYC).", "Together these used 90 vCPU-minutes."]}}